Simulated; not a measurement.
{"formula": "Y3ScO6", "space_group": "Cmc2_1", "property": "point defect", "of": {"defect": "Zr on Sc's site"}, "method": {"name": "r²SCAN supercell at one k-point, searched from several starting structures in PBEsol, relaxed in VASP, given its energies by single points in our DFT code, corrected for its size, and set against HSE06's band edges", "program": "VASP 6.6.1 for the supercells' structures, with our DFT code for their energies, our DFT code for the band edges and the permittivity, and pydefect 0.10.1 for the correction", "known_error": "Twenty donors' levels were 0.15 eV from measured ones on average, but the seven deeper than 0.1 eV were 0.4 off and the worst 1.4; formation energies were 0.5 eV off for Schottky and Frenkel pairs, nearly all in halides, and a like calculation of neutral oxygen vacancies was 0.8 eV off. All those tests but the oxygen vacancies' had VASP's energies for the supercells, and not our DFT code's. The cells weren't relaxed again in our DFT code, which would usually change the energies only slightly. A capture's relaxation and emission peak are more sensitive to that."}, "notes": ["Charges from +1 to −1 were calculated, in a supercell of 80 atoms whose images lie 10.5 Å apart. There, at one mean-value k-point, away from Γ, VASP relaxed eleven defect structures with PBEsol, and then, with r²SCAN, the best at each charge that the defect held. A relaxation stops, often at its first step in the second functional, once it is predicted to gain under 4 meV more in the first or 8 meV in the second, and that gain is counted. One that runs out of steps may have up to 50 meV left. The size correction (after Kumagai and Oba) uses a static permittivity of 14.4 to 17.9 by axis.", "Where Zr has a partly filled d or f shell, its levels are less sure, since r²SCAN misplaces such a shell.", "The remaining notes are on the crystal's structure and ground state.", "The gap in r²SCAN is typically 20 to 30% too narrow, by our tests."], "caution": "Some of these results are doubtful; see the notes after them.", "values": {"host_band_gap_eV": 5.39, "stable_charges": [1, 0, -1], "transition_levels": [{"charges": "+1/0", "above_valence_band_eV": 4.45, "below_conduction_band_eV": 0.94, "kind": "electron localised at the defect"}, {"charges": "0/-1", "above_valence_band_eV": null, "below_conduction_band_eV": null}], "formation_energy_with_fermi_level_at_valence_band_top_eV": {"+1": -3.76, "0": 0.69, "-1": 5.66}, "formation_energy_with_fermi_level_in_mid_gap_eV": -1.07, "growth_for_these_energies": {"favours_the_defect": "most", "chemical_potentials_from_elements_at_0_K_eV": {"Zr": -0.18, "Sc": -1.2}, "in_equilibrium_with": ["the phases into which the crystal would decompose, in its place", "solid Sc₂O₃ from the Materials Project", "solid Y₂O₃ from the Materials Project", "solid ZrO (structure by analogy)", "solid Y₄Zr₃O₁₂ from the Materials Project"]}, "unpaired_electrons": {"+1": 0, "0": 1, "-1": 2}, "capture_of_a_carrier": {"charge_before": 0, "captures": "hole", "zero_phonon_line_eV": 4.45, "relaxation_energy_eV": 1.12, "mean_phonon_energy_meV": 58, "huang_rhys_factor": 19.3, "classical_barrier_to_nonradiative_capture_eV": 2.48, "emission_peak_if_radiative_eV": 3.33, "emission_width_at_300_K_eV": 0.67}}, "structure": {"cell": {"a": 8.909, "b": 10.938, "c": 5.533}, "sites": [["Y", "4a", 0, 0.1028, 0], ["Y", "8b", 0.1998, 0.3874, 0.053], ["Sc", "4a", 0, 0.3388, 0.57], ["O", "4a", 0, 0.2775, 0.2254], ["O", "4a", 0, 0.4825, 0.8346], ["O", "8b", 0.1557, 0.2477, 0.7494], ["O", "8b", 0.1608, 0.0147, 0.2743]], "relaxed_in": "r²SCAN", "starting_structure": "a calculated one from the Alexandria database"}, "ground_state": {"method": "r²SCAN", "program": "our DFT code", "energy_above_hull_meV_per_atom": 66, "magnetic_order": "none"}, "notes_on_the_results": {"notes": ["Aligned by the mean electrostatic potential, HSE06's valence-band top lies 0.73 eV below r²SCAN's, and its conduction-band bottom 0.36 eV above r²SCAN's, whose gap is 4.30 eV with the supercell's settings. Unless it is said below, a deep level stays put while those edges move, so its depth changes by that edge's shift.", "The formation energies and levels are from single points in our DFT code with r²SCAN, at the same k-point, on the structures that VASP relaxed: the perfect cell's and the defect's at charges of +1, 0 and −1, and also as the trapped electron distorts it. The elements' energies are our DFT code's too, as the chemical potentials are. The structures, the spins, the orbitals that decide which states count and the relaxation that follows a capture are VASP's. So are r²SCAN's own gap and band edges above, and the energy by which the perfect crystal traps a carrier, which therefore compares only roughly with the energies here.", "At the level (+1/0) the electron is localised on a single Zr (one with 5 O neighbours). Its energy is taken from the orbital that it fills, in the distorted cell with that orbital empty, since r²SCAN would spread it out, and moves with the conduction-band bottom from r²SCAN to HSE06. The level (0/−1) isn't settled, since if the localised electron comes out too deep, it comes out too near the conduction band. The crossing (+1/−1) doesn't depend on that, and lies 4.71 eV above the valence-band top.", "At a charge of +1, it has 5 O at 1.98 to 2.26 Å, where Sc had 5 O at 1.98 to 2.35 Å. At a charge of −1, with two unpaired electrons and 47% of the atoms' spin on one Zr, it has 5 O at 2.01 to 2.24 Å, where Sc had 5 O at 1.98 to 2.35 Å. At a charge of 0 the defect has the localised electron. 64% of its orbital is on one Zr. The Zr's 5 bonds to O, of 1.98 to 2.26 Å, change by between −0.08 and +0.15 Å.", "These energies put the crystal 61 meV per atom above its competing phases of other formulas, so it is taken as level with them, which narrows the chemical potentials' range or fixes them.", "At a charge of 0 the defect can capture a hole from the valence-band top, which frees 4.45 eV. The atoms then move, by 2.2 amu^½ Å in mass-weighted distance, and give 1.12 eV to phonons, so the emission peaks at 3.33 eV. Of that relaxation, 0.35 eV is the correction for the cell's size, mostly for the ions' polarisation beyond it. The motion and its forces are only those within the cell. By the forces that set off that motion, the phonons' mean energy is 58 meV, and so the Huang–Rhys factor is 19. That makes the band 0.60 eV wide at half its height in the cold, and 0.67 eV at 300 K. The two states' parabolas cross 2.5 eV up, which is the classical barrier to capture without light. Any error in HSE06's gap passes into these energies. Stiff modes rule the phonons' mean energy, so the Huang–Rhys factor is a lower bound. This isn't the light of a transition within Zr's own d or f shells, which wasn't calculated. The hole is taken from its band's edge, though by this method it first traps itself in this crystal, by 0.55 eV, which would lower the zero-phonon line by as much. In our tests in GaN, this method's emission peaks were 0.15 to 0.9 eV too low.", "By this method an electron also traps itself in the perfect crystal, by 0.38 eV, so no more than the rest of its depth binds it to the defect.", "These numbers aren't settled, and are only for information. Counted from the valence-band top, the runs put the level (0/−1) at 4.98 eV.", "O₂ is taken as no richer than at 1000 K and 1 bar, and all else is at 0 K. With the Fermi level less than 3.76 eV above the valence-band top its energy is below zero, so it would form until it had pushed the Fermi level back. No growth is in equilibrium with so unstable a crystal. Its own atoms' chemical potentials are on average 0.06 eV higher than those that are used, and one element's may be many times that, which would shift the formation energies, but not the levels.", "The charge 0 is stable by only 0.26 eV, which is within this method's error, so it may not be stable at all. Each charge's spin was chosen at a k-point that splits degenerate levels, and in PBEsol unless another came close there, so a higher one may be the true one. Only the nearest neighbours are listed, so longer bonds may be left out. HSE06 often makes so wide a gap too narrow, by a few tenths of an eV or, in the widest, by over 2 eV, so levels may lie further from one edge or both than is given, and one just inside the true gap may be missed. The edges' error also passes into the formation energies of charged states, and of those with a shallow or localised carrier.", "The remaining notes are on the crystal's structure and ground state.", "The crystal lies 66 meV per atom above another structure of this formula, one built by analogy with a form of Ho₃ScO₆, in space group R-3."]}, "run_times": {"this_property": ["Our DFT code, r²SCAN single point (20 atoms, 36 k-points): 12 s on 4 vCPUs (AMD EPYC).", "Our DFT code, HSE06 single point with band energies (20 atoms, 36 k-points, bands at 3 k-points): 87 s on 16 vCPUs (AMD EPYC).", "Our DFT code, r²SCAN single point with band energies (20 atoms, 64 k-points, bands at 4 k-points): 14 s on 4 vCPUs (AMD EPYC).", "Our DFT code, r²SCAN DFPT Γ-point phonons, permittivity and Born charges with their ground state (20 atoms, 36 k-points, further k-points of its own for the field's response): 52 s on 16 vCPUs (AMD EPYC).", "pydefect, finite-size charge corrections, 20 runs: 2 to 4 s each on 4 vCPUs, summing to 51 s.", "Our DFT code, r²SCAN single point, 5 runs (80 atoms, 1 k-point): from 26 s (charged cell) to 6.8 min (spin-polarised) on 4 vCPUs (Intel Xeon), summing to 17 min.", "Our DFT code, r²SCAN single point with band energies (20 atoms, 64 k-points, bands at 14 k-points): 57 s on 4 vCPUs (Intel Xeon).", "Its runs, timed or not, include those on the perfect crystal, and any on an element, but not those behind its hull of competing phases."]}}